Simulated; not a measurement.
{"formula": "Sr8NiAg2", "space_group": "C2/m", "property": "electric field gradients and quadrupole couplings", "method": {"name": "r²SCAN+rVV10", "program": "our DFT code", "known_error": "These runs use our DFT code's usual PAW data, as the ground state did."}, "notes": ["The gradients are for atoms at rest. Vzz is the tensor's principal value of largest size. A coupling is the size of eQVzz/h, for the isotope's tabulated quadrupole moment Q (Stone, IAEA, INDC(NDS)-0833, 2021). A site's number counts its element's sites in the structure's order.", "The gradients are those of the magnetic state, whose order, uneven filling of the orbitals or slight distortion can give a site a gradient or an asymmetry that the structure's symmetry forbids. Where it makes a site's atoms differ, the largest is given. An NQR line leaves out the hyperfine field of that order, which would split it.", "The remaining notes are on the crystal's structure and ground state.", "r²SCAN+rVV10 can give a metal moments that are too large, or that the real one lacks, and can choose the wrong order."], "caution": "Some of these results are doubtful; see the notes after them.", "values": {"sites": {"Sr1": {"Vzz_1e21_V_per_m2": 2.08, "asymmetry": 0.92, "isotope": "87Sr", "quadrupole_coupling_size_MHz": 15.4, "highest_NQR_line_MHz": 2.38}, "Sr2": {"Vzz_1e21_V_per_m2": -2.01, "asymmetry": 0.91, "isotope": "87Sr", "quadrupole_coupling_size_MHz": 14.8, "highest_NQR_line_MHz": 2.3}, "Sr3": {"Vzz_1e21_V_per_m2": 1.99, "asymmetry": 0.47, "isotope": "87Sr", "quadrupole_coupling_size_MHz": 14.7, "highest_NQR_line_MHz": 2.4}, "Ni": {"Vzz_1e21_V_per_m2": -1.44, "asymmetry": 0.23, "Vzz_axis": "towards a neighbouring Sr", "isotope": "61Ni", "quadrupole_coupling_size_MHz": 5.65, "highest_NQR_line_MHz": 2.85}, "Ag": {"Vzz_1e21_V_per_m2": 4.14, "asymmetry": 0.4}}}, "structure": {"cell": {"a": 14.611, "b": 7.974, "c": 8.123, "beta": 91.08}, "sites": [["Sr", "4i", 0.1985, 0, 0.1099], ["Sr", "4i", 0.2965, 0, 0.6085], ["Sr", "8j", 0.0419, 0.2477, 0.7566], ["Ni", "2a", 0, 0, 0], ["Ag", "4i", 0.0938, 0, 0.4531]], "relaxed_in": "r²SCAN+rVV10", "starting_structure": "a calculated one from the Alexandria database"}, "ground_state": {"method": "r²SCAN+rVV10", "program": "our DFT code", "energy_above_hull_meV_per_atom": 77, "magnetic_order": "ferromagnetic", "kind_of_order_is_decided_in_this_method": false}, "notes_on_the_results": {"notes": ["The gradient at Ni is less sure than the known error says. In our repeats of gradients over 0.3 × 10²¹ V/m² that passed our other checks, our DFT code's and VASP's sizes differed by over a quarter at 17 of 48 sites of Ni, against 4% of the sites of most other elements.", "At Sr1, Sr2, Sr3 and Ag, a coarser mesh of k-points may change the gradient by up to a quarter, or by 0.04 × 10²¹ V/m² where it is small.", "Where the asymmetry is near 1, Vzz's sign and axis say little.", "The remaining notes are on the crystal's structure and ground state.", "The magnetic order is undecided, since no order with opposed spins was tried."]}, "run_times": {"this_property": ["Our DFT code, r²SCAN+rVV10 single point with electric field gradients (11 atoms, 448 k-points, spin-polarised): 8.3 min on 16 vCPUs (Intel Xeon).", "Our DFT code, r²SCAN+rVV10 single point with electric field gradients on a coarser k-mesh as a check (11 atoms, 200 k-points, spin-polarised): 3.0 min on 16 vCPUs (Intel Xeon).", "Together these used 3.0 vCPU-hours."]}}